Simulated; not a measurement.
{"defect": "interstitial H", "place": "0.2 Å into the SnO from interface 1, SnO(001) under amorphous Al₂O₃", "stack": "amorphous Al₂O₃ on SnO(001)", "series": ["interstitial H in a stack of amorphous Al₂O₃ on SnO(001), by its depth at interface 1, SnO(001) under amorphous Al₂O₃"], "model": "The clean cell has 221 atoms and is 10.7 × 10.7 Å in the plane. It repeats 15 Å of SnO and 13 Å of amorphous Al₂O₃, with no vacuum. The periodic stack has 15 Å of SnO(001), at its own lattice, and 13 Å of amorphous Al₂O₃, with two abrupt interfaces and no hydrogen. The glass was melted and quenched between the crystal's faces, with springs to keep the crystal whole, on the learned potential NEP89, and then annealed on the learned potential PET-MAD, while a restraint kept the layers from polarising along the normal. This one was chosen from 8 that r²SCAN+rVV10 relaxed, by their energies, gaps, built-in fields and odd coordinations. r²SCAN+rVV10 aged it by keeping whichever of 350 local disturbances lowered it, and relaxed its atoms and its period. Every Sn keeps its four O neighbours, and the outer ones' lone pairs face the glass. Three of those bond to Al, at 2.65 to 2.96 Å, and no other bond crosses. The disorder of so small a cell leaves a built-in field of about 0.2 V/nm in the SnO, in r²SCAN+rVV10. It is one model of many possible local structures.", "method": "Plane-wave PAW DFT in our DFT code, with waves that fade out about a cutoff of 510 eV and end at 561, the one k-point (¼, ¼, ¼) and 0.01 eV of Gaussian smearing. The meta-GGA r²SCAN and the screened hybrid HSE06 each relaxed all the atoms, at a fixed lattice. In this stack r²SCAN has rVV10 and HSE06 has D3(BJ), and the others have no dispersion. The learned potential PET-MAD, which knows no charge, relaxed 74 starts near this site and proposed 28 forms. Rough neutral single points, and then the relaxed states' orbitals, suggested which charges could be stable with the Fermi level between about -1.6 and 2.4 eV on HSE06's scale below. No charge past ±4 was tried, nor past ±2 in a cell that differs from the clean one only by an O atom or an added H. r²SCAN relaxed the likeliest forms, and some that were built by rule, with the charge +1, 0 or −1. In each charge that it held, it also relaxed any new form among the lowest two that another learned potential found from those forms and 32 or more distortions. That search had two rounds, whose starts and forms are counted together, repeats included. The second had more and other distortions, and handed up to twice as many forms to r²SCAN. HSE06 relaxed the lowest of them and further starts, with the charge +1, 0 or −1. Each charge's lowest state was then solved again, in every functional, with a free spin and a search for lower electronic states. A charge counts only if it stays at the defect. Its periodic images are removed by this study's own solution of Komsa and Pasquarello's model, with a Gaussian charge and a fitted dipole between layers of calculated permittivity, lined up at the far atoms. As a check, HSE06 relaxed each state again in a cell of twice the area, without that search. A layer's band edges are calculated apart, in the same functional on a k-mesh, and lined up by the potential at its inner atoms. They are the bulk material's, and lack a thin layer's confinement, though a monolayer's are those of the lone sheet. A crystal's have r²SCAN's shift from spin–orbit coupling, which nothing else has, and a glass's lie in the tails of its bands. No energy has vibrations or temperature.", "known_errors": "Against 10 measured levels of dangling bonds at Si and SiC under SiO₂, HSE06 was 0.58 eV off on average (28% of the gap). That failed our check, as it did no better between like cases than predicting no change. On Si its +1/0 levels were on average 0.31 eV too low (28%), and its 0/−1 levels 0.13 eV too high (12%). On SiC those of a C adatom over a second-layer C, which may not be the measured centre, were 2.01 eV too high (62%). Against 46 measured levels of main-group defects in bulk crystals, placed in the middle of such stacks' channels, HSE06 gave a value for 43, and was 0.13 eV off on average (7% of the gap). That missed our marks, but beat predicting no change between like cases. Against 24 measured levels of transition metals placed likewise, HSE06 was 0.18 eV off on average (13% of the gap). That passed our check. Against 9 measured levels in insulators, which are less surely assigned, HSE06 gave a value for 7, and was 0.54 eV off on average (8% of the insulator's calculated gap), mostly too low. That missed our marks, but beat predicting no change between like cases. Against 36 measured valence offsets at insulators, HSE06 was 0.73 eV off on average (36% of their size), mostly too low. That missed our marks, but beat predicting no change between like cases. HSE06's isotropic hyperfine couplings were a median of 22% from 9 measured ones. That missed our marks, but beat predicting no change between like cases. A 4×4 k-mesh moved r²SCAN's formation energies of seven defects by up to 0.03 eV (about 1%) in a stack on Si that is 12 Å wide, and a Si vacancy's by 0.18 eV (about 5%) in one of 11 Å. The search for forms had one round unless the method says two, and it can miss a lower one, above all in a glass. After one round, a harder search put some charge over 0.1 eV lower in r²SCAN in 18 of 70 random defects, by 0.55 eV on average (19% of those formation energies) and up to 1.3. After two, a third round did so in 8 of 50 others, by 0.47 eV on average (23% of those formation energies) and up to 1.0. A state with fewer than two unpaired electrons had our DFT code's light search for lower electronic states, and its standard one lowered none of 180 such states. In 139 defects, VASP's r²SCAN levels on the same structures differed by 0.02 eV on average (0.8% of the first layer's HSE06 gap).", "notes": ["At a level outside the gap of SnO, one of the two charges would in time give its carrier to those bands. It stays at the defect here, since this thin cell's gap is wider or its own atoms hold it."], "conventions": "Edges, levels and orbitals count from each functional's own valence edge of SnO, where that layer comes nearest to the defect. A formation energy has the Fermi level there, and exchanges atoms with H₂ molecules. Atoms keep their numbers in the clean stack. The near atoms' places count from the defect's centre, with z across the layers. Each is at its periodic image nearest that, so a bond may cross the cell's edge. An IAO charge is an atom's charge in our DFT code's intrinsic atomic orbitals. A distortion includes any shift of whole layers against each other, which so small a cell can exaggerate.", "band_edges_eV": {"HSE06": {"SnO": {"valence": 0.0}, "amorphous Al₂O₃": {"valence": -2.99, "conduction": 2.44}}, "HISS": {"SnO": {"valence": 0.0, "conduction": 0.4}, "amorphous Al₂O₃": {"valence": -3.59, "conduction": 2.91}}, "TASK": {"SnO": {"valence": 0.0}, "amorphous Al₂O₃": {"valence": -2.58, "conduction": 3.54}}, "r²SCAN": {"SnO": {"valence": 0.0, "conduction": -0.01}, "amorphous Al₂O₃": {"conduction": 1.96}}, "G₀W₀ from HSE06, in the bulk crystal, on HSE06's scale, with no like correction to the defect's levels": {"known_error": "G₀W₀'s edges aren't shown to be better than the hybrids'. It has no vertex terms or vibrations, its gap of Si is 1.41 eV, or 26% over the 1.12 measured at room temperature, and a start from r²SCAN made seven crystals' gaps 6 to 15% narrower.", "SnO": {"valence": -0.73, "conduction": 0.07}}}, "lowest held charges as the Fermi level rises through the gap of SnO": {"HSE06": ["+1"], "HISS": ["+1"], "TASK": ["+1", "−1"], "r²SCAN": ["+1"]}, "charge_transition_levels": [{"charges": "+1/0", "against SnO": {"over the conduction edge": ["HSE06", "HISS", "TASK", "r²SCAN"]}, "in_HSE06": {"both_charges_can_be_the_lowest": false, "mass_weighted_distortion_angstrom_root_u": 10.4, "that without the shift of the whole SnO against the rest": 7.2, "note": "The two charges differ in their bonds, so the distortion and any relaxation energy include that rebonding, which may have a barrier.", "from the edges of SnO, eV": {"under_conduction": -1.5}, "from the edges of amorphous Al₂O₃, eV": {"over_valence": 4.74}, "eV in a cell of twice the area": 1.68}}, {"charges": "+1/−1", "against SnO": {"over the conduction edge": ["HSE06", "HISS", "r²SCAN"], "in the gap": ["TASK"]}, "in_HSE06": {"both_charges_can_be_the_lowest": true, "mass_weighted_distortion_angstrom_root_u": 13.4, "note": "The two charges differ in their bonds, so the distortion and any relaxation energy include that rebonding, which may have a barrier.", "from the edges of SnO, eV": {"under_conduction": -0.41}, "from the edges of amorphous Al₂O₃, eV": {"over_valence": 3.65, "under_conduction": 1.79}, "eV in a cell of twice the area": 0.63}}, {"charges": "0/−1", "eV": {"HISS": -0.52, "TASK": -0.74, "r²SCAN": -0.54}, "against SnO": {"under the valence edge": ["HSE06", "HISS", "TASK", "r²SCAN"]}, "in_HSE06": {"both_charges_can_be_the_lowest": false, "mass_weighted_distortion_angstrom_root_u": 10.9, "note": "The two charges differ in their bonds, so the distortion and any relaxation energy include that rebonding, which may have a barrier.", "from the edges of SnO, eV": {"under_conduction": 0.68}, "from the edges of amorphous Al₂O₃, eV": {"over_valence": 2.56, "under_conduction": 2.88}, "at the fixed atoms of charge 0": {"relaxation_energy_eV": 1.58}}}], "charge_states": [{"charge": "+1", "in_HSE06": {"net_spin_moment_mu_B": 0, "atoms": [{"atom": "H222", "bonds_angstrom": {"O179": 0.978}, "iao_charge": 0.38}, {"atom": "Al99", "bonds_angstrom": {"O184": 1.767, "O189": 1.791, "O203": 1.8, "O151": 1.824}, "bond_angles_degrees": [84.3, 104.1, 112.4, 114.3, 119.0, 122.5], "iao_charge": 1.38, "iao_charge_in_the_clean_stack": 1.35}, {"atom": "O209", "bonds_angstrom": {"Al131": 1.674, "Al130": 1.736}, "bond_angles_degrees": [141.1], "iao_charge": -0.95, "iao_charge_in_the_clean_stack": -0.93}], "new_bonds_angstrom": {"O179–H222": 0.98}, "broken_bonds_angstrom": {"Al99–O209": 2.89}, "largest_move_of_a_host_atom_angstrom": {"within 5 Å": 0.62}, "included_correction_for_periodic_images_eV": 0.01, "near_atoms_angstrom": {"Sn45": [0.74, -0.85, -1.49], "O83": [-0.6, 0.52, -2.65], "Sn44": [-1.87, 1.87, -1.49], "O216": [-1.44, 2.94], "Al145": [1.03, -0.63, 3.14], "O88": [2.07, 0.39, -2.64], "O169": [2.58, -0.08, 2.26], "O67": [-0.55, -2.15, -2.72], "Al131": [-2.38, -0.94, 2.54], "O209": [-2.81, 0.65, 2.22], "H222": [-2.58, -2.63, 0.72], "O156": [0.39, 1.08, 3.67], "O71": [2.14, -2.31, -2.51], "O179": [-3.12, -2.19, 1.42], "O89": [-0.41, 3.22, -2.62], "O201": [1.98, -2.32, 2.91], "Sn34": [0.83, 1.81, -3.8], "Al130": [-4.05, 1.81, 2.58], "O189": [-3.45, -1.31, 3.91], "O184": [-1.78, 0.42, 5.62], "Al99": [-3.4, 0.11, 5.0], "O203": [-4.0, 1.73, 4.5], "O151": [-4.44, -0.92, 6.09]}}, "change of HSE06's formation energy in a cell of twice the area, eV": 0.07, "higher_forms_without_the_electronic_search": {"HSE06": [{"eV_higher": 0.07, "net_spin_moment_mu_B": 0, "new_bonds_angstrom": {"Al136–O160": 1.85, "O179–H222": 0.98}, "broken_bonds_angstrom": {"Al99–O209": 2.86, "Al119–O160": 2.82, "Al136–O215": 2.79}}], "r²SCAN": [{"eV_higher": 0.04, "net_spin_moment_mu_B": 0, "new_bonds_angstrom": {"Al136–O160": 1.86, "O179–H222": 0.98}, "broken_bonds_angstrom": {"Al99–O209": 2.88, "Al119–O160": 2.82, "Al136–O215": 2.73}}, {"net_spin_moment_mu_B": 0, "new_bonds_angstrom": {"O179–H222": 0.98}, "broken_bonds_angstrom": {"Al119–O160": 2.89}}, {"eV_higher": 0.17, "net_spin_moment_mu_B": 0, "new_bonds_angstrom": {"O160–H222": 1.0}, "broken_bonds_angstrom": {"Al119–O160": 2.61}}, {"eV_higher": 0.75, "net_spin_moment_mu_B": 0, "new_bonds_angstrom": {"Sn45–H222": 1.71}}, {"eV_higher": 1.42, "net_spin_moment_mu_B": 0, "new_bonds_angstrom": {"O216–H222": 0.98}}]}}, {"charge": "0", "formation_energy_eV": {"HSE06": 1.57, "HISS": 1.69, "r²SCAN": 1.51}, "in_HSE06": {"net_spin_moment_mu_B": 1, "atoms": [{"atom": "H222", "bonds_angstrom": {"Sn45": 1.871}}, {"atom": "Sn45", "bonds_angstrom": {"H222": 1.871, "O88": 2.109, "O67": 2.167, "O83": 2.182, "O71": 2.37}, "iao_charge": 1.02, "iao_charge_in_the_clean_stack": 0.88}], "new_bonds_angstrom": {"Sn45–H222": 1.87}, "largest_move_of_a_host_atom_angstrom": {"within 5 Å": 0.14, "beyond": 0.09}, "hirshfeld_spins": {"Sn45": 0.4, "H222": 0.22, "O71": 0.09, "O67": 0.06}, "hyperfine_couplings_MHz": [{"atom": "Sn45", "isotope": "Sn-119", "isotropic": -10193.9, "principal_values": [-10586.9, -10034.1, -9960.6]}, {"atom": "Sn44", "isotope": "Sn-119", "isotropic": -1071.2, "principal_values": [-1105.4, -1064.6, -1043.6]}, {"atom": "H222", "isotope": "H-1", "isotropic": 473.1, "principal_values": [471.2, 473.0, 475.0]}, {"atom": "O71", "isotope": "O-17", "isotropic": -71.0, "principal_values": [-101.9, -55.6, -55.4]}], "localised_orbitals": [{"eV": 1.06, "spin": "down", "filling": 0.0, "share_on_the_near_atoms": 0.69, "largest_shares": {"Sn45": 0.26, "O71": 0.08, "O67": 0.05}}], "included_correction_for_periodic_images_eV": 0.0, "near_atoms_angstrom": {"H222": [0.0, 0.0, 0.0], "Sn45": [0.73, -0.96, -1.43], "O83": [-0.6, 0.32, -2.59], "Sn44": [-1.85, 1.7], "O88": [2.05, 0.32, -2.47], "O216": [-0.69, -1.42, 2.9], "Al145": [0.99, -0.6, 3.11], "O169": [2.55, -0.05, 2.23], "O67": [-0.53, -2.32, -2.54], "Al131": [-2.47, -1.03, 2.51], "O156": [0.37, 1.14, 3.63], "O89": [-0.38, 3.01, -2.49], "O179": [-3.25, -2.02, 1.35], "O209": [-2.96, 0.61, 2.82], "Sn34": [0.84, 1.68, -3.71], "O201": [-2.28, 2.88], "O71": [2.2, -2.4, -2.61]}}, "change of HSE06's formation energy in a cell of twice the area, eV": 0.0}, {"charge": "−1", "formation_energy_eV": {"HSE06": 1.13, "HISS": 1.16, "r²SCAN": 0.97}, "in_HSE06": {"net_spin_moment_mu_B": 0, "atoms": [{"atom": "H222", "bonds_angstrom": {"Sn45": 1.849}}, {"atom": "Sn45", "bonds_angstrom": {"H222": 1.849, "O88": 2.134, "O71": 2.145}, "bond_angles_degrees": [81.7, 82.0, 86.7], "iao_charge": 0.63, "iao_charge_in_the_clean_stack": 0.88}, {"atom": "O67", "bonds_angstrom": {"Sn39": 2.098, "Sn46": 2.098, "Sn36": 2.111}, "bond_angles_degrees": [109.6, 114.4, 126.8], "iao_charge": -0.87, "iao_charge_in_the_clean_stack": -0.84}, {"atom": "O83", "bonds_angstrom": {"Sn44": 2.091, "Sn39": 2.092, "Sn34": 2.123}, "bond_angles_degrees": [109.6, 112.3, 129.2], "iao_charge": -0.87, "iao_charge_in_the_clean_stack": -0.84}], "new_bonds_angstrom": {"Sn45–H222": 1.85}, "broken_bonds_angstrom": {"Sn45–O67": 3.17, "Sn45–O83": 3.19}, "largest_move_of_a_host_atom_angstrom": {"within 5 Å": 0.75}, "included_correction_for_periodic_images_eV": -0.04, "near_atoms_angstrom": {"Sn45": [1.29, -1.01, -0.94], "Sn44": [-1.81, 1.67, -1.47], "O83": [-0.78, 0.49, -2.86], "O88": [0.33, -2.43], "H222": [3.04, -1.17, -0.36], "O216": [-0.68, -1.43, 2.93], "Al145": [1.0, -0.62, 3.13], "O169": [2.54, -0.05, 2.28], "Al131": [-2.47, -1.05, 2.54], "O67": [-0.83, -2.42, -2.83], "O156": [0.38, 1.13, 3.66], "O71": [1.95, -2.48, -2.36], "O89": [-0.29, 3.06, -2.54], "O179": [-3.26, -2.03, 1.38], "Sn34": [0.8, 1.61, -3.72], "O209": [-2.95, 0.59, 2.86], "O201": [1.98, -2.29, 2.89], "Sn46": [-1.85, -3.61, -1.43], "Sn39": [-2.01, -0.95, -3.74], "Sn36": [0.7, -3.56, -3.74]}}, "change of HSE06's formation energy in a cell of twice the area, eV": 0.01, "higher_forms_without_the_electronic_search": {"HSE06": [{"net_spin_moment_mu_B": 0, "new_bonds_angstrom": {"Al121–O189": 2.07, "Al131–H222": 1.65}, "broken_bonds_angstrom": {"Al131–O189": 2.43}}], "r²SCAN": [{"eV_higher": 0.08, "net_spin_moment_mu_B": 0, "new_bonds_angstrom": {"Sn45–H222": 1.86}, "broken_bonds_angstrom": {"Sn45–O67": 3.13, "Sn45–O71": 3.08}}, {"net_spin_moment_mu_B": 0, "new_bonds_angstrom": {"Sn45–H222": 1.85}, "broken_bonds_angstrom": {"Sn45–O83": 3.18, "Sn45–O88": 3.12}}, {"eV_higher": 0.48, "net_spin_moment_mu_B": 0, "new_bonds_angstrom": {"Al121–H222": 1.61}, "broken_bonds_angstrom": {"Al121–O167": 3.4}}]}}], "agreement_of_the_functionals": {"formation_energies_of_one_sign": "2 of 3"}, "run_times": ["r²SCAN relaxation in our DFT code (221 atoms): 80 s on 16 vCPUs (AMD EPYC).", "search of the defect's forms with the learned potential PET-MAD, 2 runs (222 atoms): 329 to 353 s each on 16 vCPUs (AMD EPYC).", "r²SCAN single point with a search for lower states in our DFT code (221 atoms): 106 s on 16 vCPUs (AMD EPYC).", "r²SCAN rough single points on the proposed forms in our DFT code, 5 runs (222 atoms): 75 to 157 s each on 16 vCPUs (AMD EPYC 9755, Intel Xeon 6975P-C).", "r²SCAN relaxation in our DFT code, 27 runs (221 to 222 atoms): 12 to 23 s each on one H100.", "relaxations with a learned potential, and not DFT, 6 runs (222 atoms): 9 to 16 s each on one shared H100.", "r²SCAN single point with a search for lower states in our DFT code, 4 runs (222 atoms): 12 to 14 s each on one H100.", "HSE06 relaxation in our DFT code (221 atoms): 338 s on 16 vCPUs (AMD EPYC).", "HSE06 single point with a search for lower states in our DFT code (221 atoms): 36 s on one H200.", "HSE06 relaxation in our DFT code, 9 runs (222 to 443 atoms): 17 to 76 s each on one H100.", "HSE06 single point with a search for lower states in our DFT code, 4 runs (222 atoms): 36 to 66 s each on one H100.", "HISS single point with a search for lower states in our DFT code, 3 runs (222 atoms): 51 to 52 s each on one H100.", "HISS single point with a search for lower states in our DFT code (221 atoms): 60 s on one H200.", "TASK single point with a search for lower states in our DFT code, 3 runs (222 atoms): 12 to 14 s each on one H100.", "TASK single point with a search for lower states in our DFT code (221 atoms): 124 s on 16 vCPUs (AMD EPYC)."]}